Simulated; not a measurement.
{"material": "amorphous Zn₆₀In₄₀ oxide", "family": "amorphous oxide semiconductors", "design": {"base": "Zn", "second": "In", "second_percent": 40, "third": null, "third_percent": 0, "fourth": null, "fourth_percent": 0}, "nominal_atomic_percent": {"In": 18.18, "O": 54.55, "Zn": 27.27}, "method": "One cell of this glass, which learned potentials quenched from the melt and DFT then relaxed. One cell's values scatter about the glass's. Springs kept the hot anions from pairing. So fast a quench leaves more disorder than a real glass has, and the composition may really crystallise or unmix. VASP then calculated the cells in r²SCAN+rVV10 at one k-point, without spin. A cell counts as relaxed if no force is over 0.15 eV/Å. A learned potential proposes how the ions follow a strain or a field, and directions in which it slides are pinned. That can leave one cell's modulus a fifth too high. The moduli are Voigt's averages, an upper bound. Neighbours are counted within 1.32 times the cation's usual distance to its three nearest anions, and their means are over the cations. The mean bond length averages each kind of bond's median. The formation energy is from the elements' crystals and molecules, whose runs had their own cutoff and k-meshes, with no correction. The electrons' responses are plain r²SCAN's. ε∞ is from our DFT code, by perturbation theory on a 3×3×3 mesh, with the cells as VASP had relaxed them. The ions' part of κ is VASP's, with Born charges from a finite field at one k-point. The spectrum is VASP's, of independent electrons on a 3×3×3 mesh, with the empty bands raised by HSE06's shift. Tauc's line is fitted where α is 30,000 to 200,000 per cm, and no gap is given where it ends well below the cells' lowest transitions. The index is at 633 nm, from our DFT code's ε∞, with that spectrum's dispersion.", "check_against_measurements": {"summary": "Against measurements on dense films and bulk glasses of oxides and oxynitrides, this method's mean error, and its root-mean-square error in a change, were: density 1% low and 5% (45 cases); Young's modulus 18% low and 21% (29 cases); index 1% high and 3% (34 cases); dielectric constant κ 3% low and 37% (76 cases); Tauc gap 13% low and 23% (31 cases, and 1 with no value). Over amorphous materials of all sorts, they were 1% high and 2% for 50 bond lengths, and 1% high and 13% for 53 coordination numbers. No formation energy or thermal conductivity was compared. Those cases had ε∞ from VASP's finite field at one k-point, so the index and κ with our DFT code's ε∞ haven't been compared with measurements.", "properties": {"density": {"bar": "met", "least_change_taken_as_resolved": "12%"}, "Young's modulus": {"bar": "missed, with an error in a change of 21% (23% among films), against a bar of 11% and 64% for predicting no change", "least_change_taken_as_resolved": "26%"}, "refractive index": {"bar": "missed, with an error in a change of 4.1% among films, against a bar of 3.5% and 19% for predicting no change", "least_change_taken_as_resolved": "7%"}, "dielectric constant κ": {"bar": "missed, with an error in a change of 37% (45% among films), against a bar of 15% and 90% for predicting no change", "least_change_taken_as_resolved": "57%"}, "mean bond length": {"bar": "missed, with an error in a change of 2.7% among films, against a bar of 2% and 22% for predicting no change", "least_change_taken_as_resolved": "4%"}, "mean coordination number": {"bar": "missed, with an error in a change of 13% (15% among films), against a bar of 10% and 69% for predicting no change", "least_change_taken_as_resolved": "17%"}}}, "atoms_in_the_cell": {"In": 18, "O": 54, "Zn": 27}, "density_g_per_cm3": 6.193, "youngs_modulus_gpa": 91.266, "mean_coordination": 4.644, "mean_bond_length_angstrom": 2.06, "formation_energy_ev_per_atom": -1.633, "static_dielectric_constant": 13.987, "refractive_index": 2.224, "bulk_modulus_gpa": 94.602, "shear_modulus_gpa": 34.075, "electronic_dielectric_constant": 4.528, "hse06_gap_between_levels_at_gamma_ev": 2.185, "failures": [], "structure_from_the_learned_potential": {"cubic_cell_side_angstrom": 10.835, "positions_angstrom": {"In": [[7.54, 9.771, 1.653], [0.109, 2.634, 4.599], [3.364, 1.826, 5.014], [5.686, 1.942, 7.815], [0.427, 7.923, 6.624], [3.478, 7.569, 5.43], [1.67, 6.548, 0.684], [8.585, 0.054, 9.516], [4.315, 4.848, 2.682], [9.226, 9.02, 4.554], [6.473, 9.108, 7.391], [5.511, 9.902, 4.388], [6.62, 3.237, 5.064], [4.144, 7.576, 8.967], [5.199, 1.822, 2.137], [9.748, 6.092, 9.672], [0.058, 3.057, 10.176], [4.625, 4.623, 9.885]], "O": [[3.625, 3.029, 3.209], [4.286, 5.711, 4.803], [7.696, 10.367, 4.605], [7.554, 2.305, 6.641], [10.03, 4.152, 5.768], [9.392, 7.356, 5.722], [5.713, 9.042, 2.407], [0.444, 6.322, 8.037], [2.681, 8.365, 10.507], [5.414, 0.01, 6.612], [1.623, 1.306, 3.86], [9.977, 2.141, 2.681], [1.438, 2.059, 0.603], [1.278, 10.081, 1.87], [7.164, 9.4, 10.46], [9.407, 2.021, 9.19], [4.835, 2.978, 6.135], [0.896, 4.203, 3.186], [6.655, 3.266, 3.046], [3.75, 5.615, 8.035], [0.306, 9.566, 7.97], [8.257, 6.501, 0.34], [1.557, 6.538, 5.411], [3.136, 6.516, 2.272], [5.11, 6.694, 10.688], [4.629, 3.461, 0.832], [8.27, 10.1, 7.603], [6.469, 7.2, 8.303], [6.938, 0.864, 1.516], [10.813, 4.902, 0.292], [8.778, 4.684, 8.516], [3.379, 9.336, 4.38], [0.347, 9.553, 5.113], [6.747, 1.25, 9.479], [5.71, 8.123, 5.567], [8.322, 3.593, 0.751], [3.811, 2.461, 8.901], [9.63, 10.587, 0.502], [2.147, 3.511, 5.956], [5.018, 1.002, 4.022], [7.142, 5.204, 5.712], [4.139, 0.492, 0.638], [0.04, 7.715, 10.483], [10.145, 1.427, 6.155], [2.458, 0.744, 6.724], [8.896, 5.327, 3.086], [6.031, 6.066, 2.644], [2.908, 8.345, 7.32], [2.633, 5.069, 10.468], [4.843, 9.561, 8.864], [9.052, 8.687, 2.515], [0.42, 7.141, 2.269], [0.9, 3.56, 8.369], [6.221, 3.969, 8.753]], "Zn": [[5.607, 10.7, 10.288], [8.149, 2.175, 2.1], [3.3, 2.124, 10.702], [1.923, 2.761, 2.375], [9.386, 3.06, 7.364], [4.898, 7.472, 1.702], [2.292, 2.438, 7.693], [3.799, 4.629, 6.335], [6.15, 6.462, 4.607], [1.203, 8.798, 9.355], [2.896, 9.916, 0.849], [1.727, 10.115, 3.807], [10.636, 8.939, 1.199], [10.102, 4.176, 2.027], [3.668, 10.2, 7.332], [7.117, 5.424, 7.701], [0.583, 0.092, 6.63], [6.905, 7.458, 10.222], [7.372, 4.95, 1.787], [0.08, 0.816, 1.559], [1.914, 5.258, 8.726], [0.809, 4.93, 6.467], [7.717, 3.171, 9.797], [1.375, 6.075, 3.555], [9.341, 6.817, 1.948], [8.314, 0.582, 6.145], [8.986, 5.605, 5.013]]}}, "structure_relaxed_by_dft": {"cubic_cell_side_angstrom": 10.798, "positions_angstrom": {"In": [[7.527, 9.743, 1.635], [0.136, 2.636, 4.595], [3.36, 1.818, 4.995], [5.666, 1.935, 7.772], [0.447, 7.916, 6.632], [3.471, 7.538, 5.411], [1.652, 6.524, 0.699], [8.59, 0.019, 9.453], [4.297, 4.841, 2.661], [9.192, 8.996, 4.558], [6.444, 9.078, 7.368], [5.491, 9.873, 4.363], [6.599, 3.24, 5.025], [4.124, 7.546, 8.939], [5.18, 1.818, 2.117], [9.707, 6.084, 9.652], [0.01, 3.062, 10.148], [4.608, 4.596, 9.84]], "O": [[3.615, 3.021, 3.193], [4.271, 5.688, 4.776], [7.665, 10.346, 4.544], [7.524, 2.304, 6.603], [9.992, 4.138, 5.744], [9.369, 7.34, 5.731], [5.684, 9.03, 2.377], [0.436, 6.31, 8.027], [2.676, 8.319, 10.488], [5.39, 0.015, 6.583], [1.626, 1.299, 3.842], [9.947, 2.121, 2.698], [1.411, 2.058, 0.584], [1.282, 10.037, 1.867], [7.162, 9.353, 10.4], [9.391, 1.978, 9.13], [4.818, 2.978, 6.101], [0.908, 4.189, 3.174], [6.652, 3.246, 3.006], [3.728, 5.597, 8.008], [0.28, 9.572, 7.987], [8.215, 6.454, 0.357], [1.551, 6.525, 5.41], [3.117, 6.514, 2.278], [5.088, 6.656, 10.646], [4.637, 3.459, 0.823], [8.259, 10.036, 7.538], [6.432, 7.166, 8.266], [6.901, 0.862, 1.459], [10.789, 4.907, 0.302], [8.756, 4.662, 8.501], [3.371, 9.31, 4.377], [0.346, 9.518, 5.115], [6.745, 1.223, 9.412], [5.697, 8.097, 5.539], [8.353, 3.552, 0.72], [3.805, 2.467, 8.863], [9.58, 10.554, 0.518], [2.117, 3.493, 5.923], [5.016, 1.009, 4.002], [7.115, 5.189, 5.691], [4.117, 0.498, 0.642], [0.025, 7.703, 10.456], [10.104, 1.428, 6.121], [2.448, 0.746, 6.706], [8.852, 5.285, 3.086], [6.016, 6.048, 2.62], [2.869, 8.313, 7.298], [2.634, 5.043, 10.457], [4.814, 9.529, 8.843], [9.006, 8.649, 2.526], [0.404, 7.121, 2.285], [0.885, 3.56, 8.349], [6.201, 3.944, 8.715]], "Zn": [[5.601, 10.673, 10.264], [8.137, 2.139, 2.074], [3.264, 2.111, 10.65], [1.924, 2.747, 2.344], [9.352, 3.043, 7.331], [4.88, 7.455, 1.678], [2.269, 2.438, 7.67], [3.772, 4.619, 6.309], [6.142, 6.444, 4.574], [1.205, 8.79, 9.349], [2.908, 9.863, 0.868], [1.716, 10.079, 3.802], [10.593, 8.901, 1.224], [10.075, 4.157, 2.031], [3.641, 10.168, 7.318], [7.091, 5.396, 7.671], [0.578, 0.108, 6.622], [6.881, 7.42, 10.185], [7.348, 4.912, 1.754], [0.083, 0.803, 1.569], [1.901, 5.243, 8.725], [0.793, 4.927, 6.467], [7.692, 3.123, 9.746], [1.373, 6.055, 3.562], [9.29, 6.787, 1.971], [8.278, 0.587, 6.1], [8.958, 5.598, 5.008]]}}, "run_times": ["melt and quench on the learned potential PET-MAD-S 1.6, 6 runs (99 atoms): 2,056 to 3,878 s each on 16 vCPUs (AMD EPYC, Intel Xeon).", "r²SCAN response to a field in our DFT code, 4 runs (99 atoms): 30 to 32 s each on one H100."]}